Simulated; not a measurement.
{"formula": "NbSbO4", "space_group": "Cm", "property": "electric field gradients and quadrupole couplings", "method": {"name": "r²SCAN", "program": "dft", "known_error": "In our tests on 74 crystals, 83 quadrupole couplings of various elements lay typically 10% from the measured ones, and within 25% four times in five, though small ones can be far off."}, "notes": ["The gradients are for atoms at rest. Vzz is the tensor's principal value of largest size. A coupling is the size of eQVzz/h, for the isotope's tabulated quadrupole moment Q (Stone, IAEA, INDC(NDS)-0833, 2021). A site's number counts its element's sites in the structure's order.", "Spin–orbit coupling is left out, which can move the gradients at and beside Sb. In our tests it moved some heavy elements' by next to nothing, and Bi's in Bi₂Se₃ by over half.", "The remaining notes are on the crystal's structure and ground state.", "The gap in r²SCAN is typically 20 to 30% too narrow, by our tests."], "caution": "Some of these results are doubtful; see the notes after them.", "values": {"sites": {"Nb": {"Vzz_1e21_V_per_m2": -6.56, "asymmetry": 0.47, "isotope": "93Nb", "quadrupole_coupling_size_MHz": 50.8, "highest_NQR_line_MHz": 8.3}, "Sb": {"Vzz_1e21_V_per_m2": -27.2, "asymmetry": 0.29, "Vzz_axis": "at 43° to its shortest bond (to O)", "isotope": "121Sb", "quadrupole_coupling_size_MHz": 357, "highest_NQR_line_MHz": 105}, "O1": {"Vzz_1e21_V_per_m2": 1.66, "asymmetry": 0.33, "isotope": "17O", "quadrupole_coupling_size_MHz": 1.03, "highest_NQR_line_MHz": 0.302}, "O2": {"Vzz_1e21_V_per_m2": 5.67, "asymmetry": 0.55, "isotope": "17O", "quadrupole_coupling_size_MHz": 3.51, "highest_NQR_line_MHz": 0.999}, "O3": {"Vzz_1e21_V_per_m2": -5.09, "asymmetry": 0.05, "isotope": "17O", "quadrupole_coupling_size_MHz": 3.15, "highest_NQR_line_MHz": 0.945}, "O4": {"Vzz_1e21_V_per_m2": 5.92, "asymmetry": 0.9, "isotope": "17O", "quadrupole_coupling_size_MHz": 3.66, "highest_NQR_line_MHz": 0.985}}}, "structure": {"cell": {"a": 11.539, "b": 3.87, "c": 4.136, "beta": 93.16}, "sites": [["Nb", "2a", 0, 0, 0], ["Sb", "2a", 0.2919, 0, 0.6607], ["O", "2a", -0.0001, 0, 0.4308], ["O", "2a", 0.1609, 0, 0.9525], ["O", "2a", 0.4581, 0, 0.9196], ["O", "2a", 0.8236, 0, 0.8555]], "relaxed_in": "r²SCAN", "starting_structure": "a calculated one from the Alexandria database"}, "ground_state": {"method": "r²SCAN", "program": "dft", "energy_above_hull_meV_per_atom": 66, "magnetic_order": "none"}, "notes_on_the_results": {"notes": ["By Löwdin's projections, Sb's p orbital along the axis of Vzz holds 0.79 electrons, and the two across it 0.50 each on average. These counts move charge from anions to cations, so they compare only between sites with like neighbours, and to about 0.03 electron. In our tests such counts followed large changes of a gradient, but not always those of about 10%.", "Where the asymmetry is near 1, Vzz's sign and axis say little.", "The remaining notes are on the crystal's structure and ground state.", "The crystal lies 66 meV per atom above another structure of this formula, a measured one (COD 1530606) in space group Pna2_1."]}, "run_times": {"this_property": ["r²SCAN single point with electric field gradients (6 atoms, 405 k-points): 16 s on 4 vCPUs (Intel Xeon).", "r²SCAN single point (6 atoms, 405 k-points): 17 s on 4 vCPUs (AMD EPYC).", "Together these used 2.2 vCPU-minutes."]}}